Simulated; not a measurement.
{"formula": "ScF3", "space_group": "Pm-3m", "property": "relaxed structure and ground state", "method": {"name": "PBE+D3", "program": "dft", "in_general": "The crystal is relaxed with density functional theory in a plane-wave PAW code, using PBE+D3, with spin. That is PBE, a GGA functional, with the D3(BJ) correction for dispersion forces. DFT starts from a learned potential's guess (PET-MAD or PET-OMat) where that lies near the starting structure, and from the starting structure too where the guess goes far. A few collinear magnetic orders are tried wherever a moment survives, and the relaxation keeps the starting symmetry unless such an order lowers it. All this is at 0 K, for perfectly ordered crystals, without zero-point energy, spin–orbit coupling or a Hubbard U."}, "values": {"volume_Å3_per_atom": 16.59, "density_g_per_cm3": 2.55, "formation_energy_eV_per_atom": -3.956, "band_gap_eV": 6.2, "least_direct_gap_eV": 6.72, "magnetic_order": "none"}, "structure": {"cell": {"a": 4.049}, "sites": [["Sc", "1a", 0, 0, 0], ["F", "3d", 0.5, 0, 0]], "relaxed_in": "PBE+D3", "starting_structure": "a measured one from the Crystallography Open Database", "before_relaxation": {"space_group": "Pm-3m", "cell": {"a": 4.012}, "sites": [["Sc", "1a", 0, 0, 0], ["F", "3d", 0.5, 0, 0]]}}, "measured": ["Measured at 300 K: a = 4.012 Å (Hu et al., Journal of the American Chemical Society, 2014; COD 4127282). The relaxed volume is 2.8% larger."], "notes_on_the_results": {"notes": ["Relaxed ScF₃: space group Pm-3m, 4 atoms in the primitive cell, 16.59 Å³ per atom, 2.55 g/cm³", "Neighbours: Sc has 6 F at 2.02 Å [ScF₆ octahedron]. F has 2 Sc at 2.02 Å (180° apart).", "Formation energy: −3.956 eV per atom, from hcp Sc (space group P6_3/mmc) and F₂ molecules.", "Magnetism: no moments survive from a start with parallel spins.", "Band gap (PBE+D3): 6.20 eV, indirect, from R to Γ. The least direct gap is 6.72 eV, at Γ."]}, "run_times": {"this_calculation": ["PBE+D3 single point, 2 runs (4 atoms): 1 s (9×9×9 k-mesh) and 2 s (128 k-points, spin-polarised) on 4 vCPUs (Intel Xeon).", "PBE+D3 relaxation (4 atoms, 128 k-points, 4 steps): 2 s on 4 vCPUs (Intel Xeon).", "PBE+D3 single point with band energies, 2 runs (4 atoms, 128 k-points): 1 s (bands at 49 k-points) and 1 s (bands at 4 k-points) on 4 vCPUs (Intel Xeon).", "s-dftd3, D3 dispersion energies at several volumes (4 atoms): 2 s on 4 vCPUs (Intel Xeon).", "Together these used 36 vCPU-seconds."]}}